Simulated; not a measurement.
{"formula": "ScCu2Au", "space_group": "I4/mmm", "property": "electric field gradients and quadrupole couplings", "method": {"name": "r²SCAN", "program": "dft", "known_error": "These runs use's own PAW data, which differ from the ground state's."}, "notes": ["The gradients are for atoms at rest. Vzz is the tensor's principal value of largest size. A coupling is the size of eQVzz/h, for the isotope's tabulated quadrupole moment Q (Stone, IAEA, INDC(NDS)-0833, 2021).", "Spin–orbit coupling is left out, which can move the gradients at and beside Au. In our tests it moved some heavy elements' by next to nothing, and Bi's in Bi₂Se₃ by over half."], "caution": "Some of these results are doubtful; see the notes after them.", "structure": {"cell": {"a": 4.013, "c": 7.505}, "sites": [["Sc", "2a", 0, 0, 0], ["Cu", "4d", 0, 0.5, 0.25], ["Au", "2b", 0, 0, 0.5]], "relaxed_in": "r²SCAN", "starting_structure": "a calculated one from the Alexandria database"}, "values": {"sites": {"Sc": {"Vzz_1e21_V_per_m2": 3.07, "asymmetry": 0.0, "isotope": "45Sc", "quadrupole_coupling_size_MHz": 16.3, "highest_NQR_line_MHz": 3.5}, "Cu": {"Vzz_1e21_V_per_m2": -1.99, "asymmetry": 0.0, "isotope": "63Cu", "quadrupole_coupling_size_MHz": 10.6, "highest_NQR_line_MHz": 5.31}, "Au": {"Vzz_1e21_V_per_m2": -9.35, "asymmetry": 0.0, "Vzz_axis": "along c", "isotope": "197Au", "quadrupole_coupling_size_MHz": 124, "highest_NQR_line_MHz": 61.8}}}, "ground_state": {"method": "r²SCAN", "program": "dft", "energy_above_hull_meV_per_atom": 85, "magnetic_order": "none"}, "notes_on_the_results": {"notes": ["By Löwdin's projections in the DFT code, Au's d orbitals hold 9.63 electrons, and dxy + dx²−y² − (dxz + dyz)/2 − dz² is −0.03, with z along the axis of Vzz. These counts move charge from anions to cations, so they compare only between sites with like neighbours, and to about 0.03 electron. A positive imbalance makes Vzz more positive, but uneven p orbitals, which aren't counted, often outweigh it.", "The gradient at Au is less sure than the known error says. Those of linear gold(I) were 11 to 38% too small, and those of square-planar gold(III) up to 1.9 mm/s off, most of all where the measured one is near zero.", "At Sc and Cu, a coarser mesh of k-points may change the gradient by up to a quarter, or by 0.04 × 10²¹ V/m² where it is small."]}, "run_times": {"this_property": ["r²SCAN single point with electric field gradients (4 atoms, 18,000 k-points): 41 s on 4 vCPUs (Intel Xeon).", "r²SCAN single point with electric field gradients on a coarser k-mesh as a check (4 atoms, 6,400 k-points): 26 s on 4 vCPUs (Intel Xeon).", "r²SCAN single point (4 atoms, 3,456 k-points): 31 s on 4 vCPUs (Intel Xeon).", "Together these used 6.5 vCPU-minutes."]}}